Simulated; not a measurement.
{"material": "amorphous SiO₂/largely crystalline HfO₂ with an oxide layer of 50% Hg and 50% Zr", "family": "dipole layers between amorphous silica and largely crystalline hafnia", "design": {"dopant": "Zr", "codopant": "Hg", "share": 50}, "added_cations_1e14_per_cm2": {"Hg": 3.63, "Zr": 3.63}, "method": "Learned potentials made this structure. NEP89 quenched the two films, and PET-MAD relaxed them, and then, with every mass set to 25 u, melted the middle of the stack at 5000 K, held it at 3200 K for 4.5 ps, cooled it to 1400 K in 9 ps and then to 100 K, and relaxed it. r²SCAN at 500 eV (PAW, Γ point, dipole correction) then relaxed it for up to 12 steps, towards 0.12 eV/Å. Atoms tagged 0 stayed where the potentials put them, and those tagged 2 moved as one body. The undoped stacks' and crystalline oxides' values were calculated beforehand in the DFT code, with the same PAW files. A threshold shift is the vacuum step of a blank, which is the same stack with a layer of HfO₂, less this stack's.", "check_against_measurements": "This method missed its check: for six elements, differences between mean shifts were 0.32 V off, where 0.25 was allowed and predicting no change gives 0.44. That supports a large change's direction, and not its size. The other quantities are unchecked. No measured shift was compared for Hg. No measured shift was compared for Zr.", "limits": "There is no silicon channel, gate metal or fixed charge, and the layer was put at the interface by hand. The potentials have no explicit long-range electrostatics. PET-MAD's energies favour large dipoles more than r²SCAN's do, so it probably exaggerates differences between layers. The slab's free faces can set its gap. The melt's height is fixed by an assumed volume for each oxide, which the added thickness mostly repeats.", "note": "This is one small glass. Its step scatters from glass to glass by 0.6 to 1.2 V, depending on the layer, so only the mean of many is a prediction. A state's shares are as the DFT code divides it among the atoms, and another division would give other shares.", "zero_of_the_shifts": "The blank only adds HfO₂ to HfO₂, which should shift nothing, yet its vacuum step lies 0.26 ± 0.05 V from that of the stack with no layer, for an unknown cause. So the zero of these shifts is unsure by about that much, and those from the blank were mostly more negative than the measured ones.", "r2SCAN": {"vacuum_step_hafnia_less_silica_eV": -0.659, "slab_gap_eV": 0.657, "highest_filled_state_shares": {"Si": 0.0, "O": 0.95, "Hf": 0.05, "Hg": 0.0, "Zr": 0.0}, "lowest_empty_state_shares": {"Si": 0.01, "O": 0.35, "Hf": 0.01, "Hg": 0.62, "Zr": 0.01}, "threshold_shift_V": -0.582, "largest_force_left_eV_per_angstrom": 0.356, "dopants": {"Hg": {"effective_coordination_number": 2.42, "oxygen_bond_angstrom": 2.228, "share_of_its_oxygens_on_Si": 0.55, "share_of_its_oxygens_on_Hf": 0.64}, "Zr": {"effective_coordination_number": 4.86, "oxygen_bond_angstrom": 2.063, "share_of_its_oxygens_on_Si": 0.29, "share_of_its_oxygens_on_Hf": 0.81}}, "Si_O_Si_bridges": 40, "oxygens_on_one_Si": 16, "O_O_bonds": 1}, "structure_from_the_learned_potentials": {"cell_angstrom": [10.5, 10.5, 29.0], "elements": "Si Si O O O O Si Si O Si Si Si O O Si O O O O O Si Si Si O Si Si O O Si Si O Si O O O O O Si Si O O O O O O O O O O O Si O Si O O O Si O O O Si O O O O O O O O Si Si O O O O O Hf Hf Hf O O O Hf O O O O O Hf O Hf O Hf O O O O Hf O O Hf O Hf Hf Hf O O Hf Hf O Hf O O O O O Hf O O O O O Hf Hf Hf O Hf O Hf O O O O O O Hf O O O O O Hf O Hf O Hg O Zr Zr Zr Zr O O O Hg O O O O Hg O O O Hg", "tags": "11101110100010000010101010011111000100001110011001001010010111100110010111211111121212222121212112221222111211222212111221212112221111222222112111111111111111111111", "positions_angstrom": [[10.309, 7.313, 12.606], [8.265, 0.964, 9.19], [2.205, 5.789, 9.562], [2.651, 1.291, 7.176], [0.323, 5.9, 11.974], [8.262, 10.057, 12.047], [4.756, 7.246, 11.286], [8.625, 1.405, 6.066], [0.594, 7.66, 13.997], [2.862, 2.906, 7.106], [1.826, 6.92, 8.459], [10.411, 3.842, 6.017], [5.462, 7.295, 14.85], [6.499, 3.457, 7.34], [7.624, 4.631, 7.384], [4.256, 3.054, 6.185], [7.015, 5.874, 6.56], [8.949, 10.359, 5.644], [4.104, 6.209, 12.37], [7.37, 8.236, 5.518], [9.798, 10.079, 11.422], [3.783, 0.12, 7.214], [2.788, 4.312, 9.983], [3.461, 9.398, 6.182], [7.135, 5.97, 10.051], [7.291, 8.768, 8.724], [8.755, 1.414, 7.71], [10.432, 0.603, 12.528], [5.165, 0.804, 16.28], [8.083, 3.366, 11.15], [5.426, 9.867, 15.597], [4.363, 4.59, 12.491], [2.096, 7.242, 5.313], [6.136, 8.044, 7.834], [7.091, 1.838, 5.58], [2.042, 2.795, 15.647], [9.135, 4.276, 6.93], [0.604, 6.722, 5.8], [6.324, 7.329, 6.371], [3.176, 3.6, 8.565], [1.134, 8.547, 17.027], [10.478, 8.594, 11.556], [7.679, 2.263, 9.974], [7.843, 4.937, 8.948], [9.776, 2.42, 5.435], [7.674, 7.57, 9.865], [1.569, 8.384, 9.093], [1.421, 3.504, 6.6], [3.222, 7.095, 7.636], [9.627, 3.731, 10.88], [3.409, 7.758, 6.158], [8.639, 8.682, 7.765], [0.339, 4.26, 11.804], [4.869, 7.239, 5.649], [4.353, 4.365, 15.749], [10.0, 7.893, 5.536], [8.78, 8.806, 6.117], [2.093, 10.415, 10.711], [7.026, 10.352, 8.972], [5.721, 4.245, 13.3], [2.953, 3.987, 14.994], [7.867, 2.515, 12.51], [3.227, 3.84, 13.403], [5.224, 0.85, 6.989], [3.758, 9.966, 8.675], [1.74, 5.07, 15.098], [4.12, 4.109, 10.934], [0.204, 5.249, 5.18], [0.657, 6.54, 7.418], [2.754, 9.292, 9.789], [5.748, 2.313, 6.468], [9.52, 0.214, 9.939], [1.066, 6.122, 20.134], [3.649, 1.09, 16.598], [7.896, 2.576, 23.815], [6.49, 6.22, 20.234], [5.243, 7.656, 19.585], [6.672, 4.402, 19.233], [7.217, 9.215, 16.528], [10.169, 1.441, 15.251], [8.808, 1.693, 19.197], [2.646, 6.08, 23.808], [0.338, 4.506, 19.157], [10.337, 2.578, 23.757], [10.005, 3.542, 17.278], [7.898, 6.074, 23.81], [2.639, 9.579, 23.812], [10.291, 7.831, 21.801], [9.042, 7.828, 23.387], [0.892, 2.631, 20.106], [6.455, 9.575, 22.287], [2.018, 4.107, 18.219], [9.043, 0.825, 23.389], [3.658, 1.516, 19.272], [7.568, 4.322, 21.998], [5.987, 9.509, 20.096], [3.095, 7.018, 16.072], [3.789, 0.827, 23.388], [5.041, 0.826, 21.803], [7.571, 0.823, 22.001], [0.088, 3.614, 15.237], [5.042, 7.825, 21.801], [3.789, 7.828, 23.384], [3.792, 4.328, 23.389], [10.489, 0.899, 19.703], [0.864, 9.502, 20.0], [5.864, 7.932, 17.668], [1.206, 6.08, 22.281], [1.373, 7.804, 19.001], [8.37, 3.03, 15.117], [6.456, 6.074, 22.286], [7.57, 7.827, 21.999], [5.041, 4.326, 21.804], [10.293, 0.827, 21.802], [9.833, 5.552, 15.401], [10.338, 6.08, 23.755], [8.72, 5.892, 17.016], [8.713, 7.246, 12.869], [6.328, 2.617, 20.155], [2.319, 7.831, 21.993], [2.321, 0.83, 21.996], [6.048, 0.584, 17.682], [6.455, 2.573, 22.288], [1.054, 6.844, 15.783], [1.203, 9.58, 22.282], [8.574, 0.059, 17.065], [5.422, 0.922, 19.625], [10.334, 9.58, 23.757], [1.206, 2.579, 22.284], [2.644, 2.579, 23.813], [6.817, 7.757, 14.954], [0.334, 6.271, 17.736], [8.612, 5.043, 18.909], [3.31, 7.74, 19.138], [5.08, 9.575, 23.755], [9.043, 4.324, 23.385], [5.086, 2.575, 23.761], [5.088, 6.079, 23.761], [7.891, 9.576, 23.82], [2.32, 4.329, 21.998], [8.583, 7.8, 16.972], [6.448, 3.762, 15.097], [10.292, 4.325, 21.799], [7.356, 8.596, 13.145], [6.934, 3.272, 17.519], [5.016, 1.044, 11.902], [0.171, 3.547, 13.248], [2.466, 2.218, 17.816], [8.826, 1.181, 13.672], [4.896, 6.295, 16.639], [8.514, 2.057, 17.243], [5.778, 8.222, 12.055], [5.105, 5.373, 18.403], [5.542, 6.331, 10.167], [0.43, 10.201, 16.057], [7.372, 4.87, 11.263], [1.622, 3.754, 10.948], [3.644, 8.202, 10.626], [7.938, 10.032, 14.565], [3.54, 8.893, 14.741], [6.879, 5.457, 16.178], [0.888, 1.056, 17.938], [5.834, 1.909, 15.314], [2.456, 10.139, 12.768]]}, "structure_after_r2SCAN": {"cell_angstrom": [10.5, 10.5, 29.0], "elements": "Si Si O O O O Si Si O Si Si Si O O Si O O O O O Si Si Si O Si Si O O Si Si O Si O O O O O Si Si O O O O O O O O O O O Si O Si O O O Si O O O Si O O O O O O O O Si Si O O O O O Hf Hf Hf O O O Hf O O O O O Hf O Hf O Hf O O O O Hf O O Hf O Hf Hf Hf O O Hf Hf O Hf O O O O O Hf O O O O O Hf Hf Hf O Hf O Hf O O O O O O Hf O O O O O Hf O Hf O Hg O Zr Zr Zr Zr O O O Hg O O O O Hg O O O Hg", "tags": "11101110100010000010101010011111000100001110011001001010010111100110010111211111121212222121212112221222111211222212111221212112221111222222112111111111111111111111", "positions_angstrom": [[10.279, 7.469, 12.54], [8.221, 1.009, 9.171], [2.189, 5.804, 9.57], [2.651, 1.291, 7.176], [0.283, 6.045, 11.922], [8.27, 10.231, 12.004], [4.755, 7.332, 11.217], [8.625, 1.405, 6.066], [0.596, 7.956, 13.875], [2.862, 2.906, 7.106], [1.826, 6.92, 8.459], [10.411, 3.842, 6.017], [5.08, 7.67, 14.671], [6.499, 3.457, 7.34], [7.624, 4.631, 7.384], [4.256, 3.054, 6.185], [7.015, 5.874, 6.56], [8.949, 10.359, 5.644], [4.186, 6.289, 12.347], [7.37, 8.236, 5.518], [9.799, 10.2, 11.369], [3.783, 0.12, 7.214], [2.726, 4.317, 9.962], [3.461, 9.398, 6.182], [7.081, 6.0, 10.003], [7.291, 8.768, 8.724], [8.755, 1.414, 7.71], [10.468, 0.667, 12.529], [4.699, 1.1, 16.461], [8.001, 3.447, 11.064], [5.098, 10.269, 15.629], [4.275, 4.673, 12.47], [2.096, 7.242, 5.313], [6.136, 8.044, 7.834], [7.091, 1.838, 5.58], [1.886, 3.22, 15.682], [9.135, 4.276, 6.93], [0.604, 6.722, 5.8], [6.324, 7.329, 6.371], [3.176, 3.6, 8.565], [0.915, 8.954, 16.973], [10.399, 8.691, 11.438], [7.619, 2.323, 9.914], [7.843, 4.937, 8.948], [9.776, 2.42, 5.435], [7.667, 7.577, 9.87], [1.549, 8.386, 9.069], [1.421, 3.504, 6.6], [3.222, 7.095, 7.636], [9.533, 3.887, 10.816], [3.409, 7.758, 6.158], [8.639, 8.682, 7.765], [0.242, 4.402, 11.748], [4.869, 7.239, 5.649], [4.149, 4.865, 15.654], [10.0, 7.893, 5.536], [8.78, 8.806, 6.117], [1.942, 10.466, 10.559], [7.026, 10.352, 8.972], [5.534, 4.072, 13.304], [2.753, 4.416, 14.982], [7.823, 2.587, 12.42], [3.025, 4.098, 13.398], [5.224, 0.85, 6.989], [3.758, 9.966, 8.675], [1.521, 5.463, 14.998], [4.028, 4.126, 10.952], [0.204, 5.249, 5.18], [0.657, 6.54, 7.418], [2.71, 9.316, 9.751], [5.748, 2.313, 6.468], [9.524, 0.353, 9.916], [0.8, 6.611, 20.079], [3.145, 1.226, 16.722], [7.584, 3.077, 23.783], [6.141, 6.69, 20.148], [4.981, 8.23, 19.605], [6.406, 4.883, 19.211], [6.959, 9.588, 16.412], [10.078, 1.799, 15.165], [8.449, 2.06, 19.194], [2.334, 6.582, 23.777], [0.064, 4.996, 19.153], [10.026, 3.08, 23.726], [9.731, 4.004, 17.18], [7.586, 6.576, 23.778], [2.327, 10.081, 23.78], [9.979, 8.332, 21.769], [8.73, 8.329, 23.356], [0.59, 3.092, 20.02], [6.144, 10.077, 22.256], [1.719, 4.581, 18.166], [8.731, 1.326, 23.358], [3.323, 2.045, 19.284], [7.257, 4.824, 21.966], [5.717, 10.026, 20.078], [2.866, 7.453, 15.986], [3.478, 1.328, 23.356], [4.73, 1.327, 21.771], [7.259, 1.324, 21.97], [-0.094, 3.987, 15.19], [4.73, 8.326, 21.769], [3.478, 8.33, 23.353], [3.48, 4.829, 23.358], [10.162, 1.344, 19.714], [0.594, 9.983, 19.927], [5.662, 8.339, 17.636], [0.894, 6.582, 22.25], [1.129, 8.284, 18.981], [8.082, 3.239, 15.066], [6.144, 6.576, 22.255], [7.258, 8.328, 21.968], [4.73, 4.827, 21.773], [9.981, 1.328, 21.77], [9.637, 5.916, 15.304], [10.027, 6.581, 23.723], [8.527, 6.283, 16.92], [8.695, 7.404, 12.908], [6.033, 3.12, 20.098], [2.008, 8.332, 21.962], [2.009, 1.331, 21.964], [5.666, 1.015, 17.756], [6.143, 3.074, 22.256], [0.843, 7.232, 15.749], [0.891, 10.081, 22.251], [8.233, 0.492, 16.918], [5.084, 1.441, 19.672], [10.022, 10.081, 23.725], [0.894, 3.08, 22.253], [2.333, 3.081, 23.782], [6.4, 8.195, 14.778], [0.044, 6.716, 17.674], [8.341, 5.473, 18.831], [3.074, 8.235, 19.053], [4.769, 10.077, 23.723], [8.731, 4.825, 23.353], [4.775, 3.077, 23.73], [4.776, 6.581, 23.729], [7.579, 10.077, 23.788], [2.009, 4.83, 21.966], [8.367, 8.188, 16.69], [6.262, 4.083, 15.295], [9.98, 4.826, 21.768], [7.336, 8.768, 13.032], [6.696, 3.662, 17.382], [4.178, 1.731, 13.602], [0.015, 3.735, 13.207], [2.075, 2.661, 17.882], [8.764, 1.374, 13.64], [4.687, 6.751, 16.626], [8.328, 2.446, 17.259], [5.798, 8.338, 11.929], [4.857, 5.645, 18.238], [5.483, 6.397, 10.074], [0.328, 10.621, 16.032], [7.232, 4.918, 11.241], [1.526, 3.801, 10.933], [3.567, 8.274, 10.679], [7.687, 10.316, 14.441], [3.367, 9.219, 14.566], [6.659, 5.907, 16.061], [0.412, 1.567, 17.872], [5.237, 2.301, 15.453], [2.225, 10.876, 12.598]]}, "run_times": ["melt and quench of 2 cells with the learned potential PET-MAD, 64 runs (164 atoms): 2,432 to 6,068 s each on 4 vCPUs (AMD EPYC, Intel Xeon).", "r²SCAN relaxation, 117 runs (164 atoms): 139 to 2,108 s each on 16 vCPUs (AMD EPYC, Intel Xeon).", "HSE06 single point, 2 runs (164 atoms): 415 to 482 s each on 16 vCPUs (AMD EPYC)."]}